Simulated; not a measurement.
{"formula": "CdZnTe2", "space_group": "I-42d", "property": "point defect", "of": {"defect": "In on Cd's site"}, "method": {"name": "HSE06 supercell at one k-point, with the atoms held where r²SCAN+rVV10 left them after a search in PBEsol, and corrected for its size", "program": "VASP 6.6.1, with our DFT code for the band gap and the permittivities, and pydefect 0.10.1 for the correction", "known_error": "Twenty donors' levels were 0.13 eV from measured ones on average, but the eight deeper than 0.1 eV were 0.3 off and the worst 1.2."}, "notes": ["Charges from +1 to −1 were calculated, in a supercell of 48 atoms whose images lie 11.8 Å apart. There, at one mean-value k-point, away from Γ, VASP relaxed ten defect structures with PBEsol, and then, with r²SCAN+rVV10, the best at each charge that the defect held. A relaxation stops, often at its first step in the second functional, once it is predicted to gain under 4 meV more in the first or 8 meV in the second, and that gain is counted. One that runs out of steps may have up to 50 meV left. The size correction (after Kumagai and Oba) uses a static permittivity of 10.4 to 10.6 by axis.", "Only the nearest neighbours are listed, so longer bonds may be left out.", "A shallow level's depth isn't the hybrid's own, since the model takes its mass and permittivity from the study in r²SCAN.", "The remaining notes are on the crystal's structure and ground state.", "Only estimates put some other structures of this formula higher, so one may still be lower. They rest partly on a stored DFT result in VASP's r²SCAN+rVV10, shifted by a fit to the scale of our DFT code's r²SCAN+rVV10, and partly on a structure that a learned potential relaxed, and DFT didn't.", "The gap in r²SCAN+rVV10 is typically 20 to 30% too narrow, by our tests.", "With spin–orbit coupling a gap in r²SCAN+rVV10 is usually too narrow, so it needn't be nearer the real one than the gap without."], "caution": "Some of these results are doubtful; see the notes after them.", "values": {"host_band_gap_eV": 1.88, "stable_charges": [1, 0], "transition_levels": [{"charges": "+1/0", "above_valence_band_eV": 1.86, "below_conduction_band_eV": 0.01, "kind": "shallow donor"}]}, "structure": {"cell": {"a": 6.321, "c": 12.476}, "sites": [["Cd", "4a", 0, 0, 0], ["Zn", "4b", 0, 0, 0.5], ["Te", "8d", 0.2745, 0.25, 0.125]], "relaxed_in": "r²SCAN+rVV10", "starting_structure": "a calculated one from the Materials Project"}, "ground_state": {"method": "r²SCAN+rVV10", "program": "our DFT code", "energy_above_hull_meV_per_atom": 4, "magnetic_order": "none"}, "notes_on_the_results": {"notes": ["VASP then ran HSE06 on four of the defect's structures and on the perfect cell, with the atoms held. Those are the states that were stable in r²SCAN or might become so, and the hybrid hasn't tested any other charge. The valence-band top is the perfect cell's highest level, moved by r²SCAN's step from its k-point to the true top, and the gap of 1.9 eV is HSE06's by our DFT code. These values leave out spin–orbit coupling, which narrows the ground state's gap by 0.26 eV.", "As the Fermi level rises through the gap, the defect's charge goes from +1 to 0. (+1/0) is shallow: no deeper state of its electron was found, and a hydrogen-like model with a calculated band mass of 0.12 free-electron masses binds it by roughly 0.014 eV. No negative state was found to be stable in the gap (though −1 misses by only 0.02 eV).", "Counting from the valence-band top, the study from r²SCAN+rVV10's energies, in the same gap, has (+1/0) at 1.65 eV; (0/−1) unsettled at 1.87 eV. That study's energy at a charge of 0 isn't plain r²SCAN's, whose self-interaction tends to spread a carrier. The trapped electron's energy is taken from its orbital, as calculated in the same structure without that carrier. Not all of that study's levels are settled.", "At a charge of +1, it has 4 Te at 2.80 Å, where Cd had 4 Te at 2.82 Å."]}, "run_times": {"this_property": ["Our DFT code, r²SCAN single point, 2 runs (8 atoms): 7 s (36 k-points) and 10 s (147 k-points) on 4 vCPUs (AMD EPYC).", "Our DFT code, r²SCAN single point with band energies, 3 runs (8 atoms): from 8 s (36 k-points, bands at 3 k-points) to 14 s (36 k-points, bands at 39 k-points) on 4 vCPUs, summing to 34 s.", "Our DFT code, HSE06 single point (8 atoms, 75 k-points): 38 s on 16 vCPUs (AMD EPYC).", "Our DFT code, r²SCAN DFPT Γ-point phonons, permittivity and Born charges with their ground state (8 atoms, 5×5×5 k-mesh, 7×7×7 k-mesh for the density and further k-points of its own for the field's response): 1.8 min on 16 vCPUs (AMD EPYC).", "pydefect, finite-size charge corrections, 17 runs: 2 to 3 s each on 4 vCPUs, summing to 36 s.", "Its runs, timed or not, include those on the perfect crystal, and the semilocal search for the defect's structures."]}}